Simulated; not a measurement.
{"formula": "K2NaCrBr6", "space_group": "P2_1/c", "property": "magnetic ground state among collinear orders", "method": {"name": "r²SCAN+U+rVV10 (U = 1 eV on Cr)", "program": "dft", "known_error": "On oxides and halides with a U in our tests, it told rightly whether a magnet has a net moment or is an antiferromagnet in 158 of 184, missed measured ordered moments by 0.3 μB on average, and gave an order to 10 of 11 that really have none. Its competing phases and elements may have used any of our builds. Put on one zero, their energies agreed within 0.13 meV per atom in nine of ten, but about one magnetic run in fifty ended in another state."}, "notes": ["The moments are spins alone, and a site's is that within a sphere whose radius is about 0.4 of its atom's shortest bond.", "In our tests on five chlorides and bromides, the gap in r²SCAN with a U was up to 1.5 eV too narrow."], "caution": "Some of these results are doubtful; see the notes after them.", "structure": {"cell": {"a": 7.263, "b": 7.585, "c": 12.786, "beta": 124.81}, "sites": [["K", "4e", 0.2764, 0.0746, 0.7516], ["Na", "2a", 0, 0, 0], ["Cr", "2d", 0.5, 0, 0.5], ["Br", "4e", 0.1827, 0.009, 0.267], ["Br", "4e", 0.2556, 0.6802, 0.0424], ["Br", "4e", 0.3623, 0.2174, 0.0392]], "relaxed_in": "r²SCAN+U+rVV10 (U = 1 eV on Cr)", "starting_structure": "a calculated one from the Alexandria database"}, "values": {"magnetic_order": "ferromagnetic", "kind_of_order_is_decided_in_this_method": false, "net_moment_μB_per_formula_unit": 3.0, "magnetisation_T": 0.12, "site_moments_μB": {"Cr": 2.91}, "list_of_orders": [{"order": "parallel spins", "energy_meV_per_magnetic_atom": 0}, {"order": "spins opposed in all of the Cr–Cr pairs at 7.26 Å and all at 7.42 Å", "energy_meV_per_magnetic_atom": 0.5}, {"order": "spins opposed in none of the Cr–Cr pairs at 7.26 Å and all at 7.42 Å", "energy_meV_per_magnetic_atom": 0.6}, {"order": "spins opposed in all of the Cr–Cr pairs at 7.26 Å and none at 7.42 Å", "energy_meV_per_magnetic_atom": 0.7}]}, "ground_state": {"method": "r²SCAN+U+rVV10", "program": "dft", "energy_above_hull_meV_per_atom": 4}, "notes_on_the_results": {"notes": ["By their coarse meshes of k-points, the list's energies can be several meV off.", "The magnetic order is undecided, since the lowest states are too close to rank with confidence. The values are for one of them. The spins lie 7.3 Å or more apart and hardly couple, so they would be paramagnetic at all but the lowest temperatures.", "This is the lowest state found from seven collinear starts. The list's distances and energies, per Cr, are from rougher runs with fewer k-points, on the structure relaxed from parallel spins. In the rougher runs, an opposed order at +0.6 meV per Cr has a gap in r²SCAN+U+rVV10 that is 0.14 eV wider than parallel spins'. The list leaves out further states, from +0.7 up."]}}